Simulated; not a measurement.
{"formula": "Y2Ru2Zn", "space_group": "Immm", "property": "Bader charges", "method": {"name": "r²SCAN, with Bader's analysis of the density", "program": "our DFT code", "known_error": "In our tests on over 100 crystals, our DFT code's and VASP's mean charges of an element differed by 0.01 e in the median, and by about 0.3 e at most, in perchlorates, where our DFT code's match a calculation with all the electrons."}, "notes": ["A Bader charge is not an oxidation state: in a salt it's usually smaller, and in an alloy it also counts how the atoms share the space.", "Our own script averages the atoms' charges, and gives any maximum of the density on a bond between two like atoms of a non-metal or metalloid to those atoms.", "Electrons between the atoms, as in an electride, count as an atom's unless the density has a maximum there."], "caution": "The crystal's structure or ground state is in some doubt; see the notes after the results.", "values": {"mean_charges_e": {"Y": 1.57, "Ru": -1.43, "Zn": -0.29}, "mean_basin_volumes_Å3": {"Y": 15.9, "Ru": 25.0, "Zn": 17.9}}, "structure": {"cell": {"a": 4.318, "b": 5.487, "c": 8.404}, "sites": [["Y", "4i", 0, 0, 0.2962], ["Ru", "4g", 0, 0.2749, 0], ["Zn", "2b", 0, 0.5, 0.5]], "relaxed_in": "r²SCAN", "starting_structure": "a calculated one from the Open Quantum Materials Database"}, "ground_state": {"method": "r²SCAN", "program": "our DFT code", "energy_above_hull_meV_per_atom": 8, "magnetic_order": "ferromagnetic", "kind_of_order_is_decided_in_this_method": false}, "notes_on_the_results": {"notes": ["The remaining notes are on the crystal's structure and ground state.", "The magnetic order is undecided, since the lowest states are too close to rank with confidence. DFT often gives a metal weak moments that the real one lacks, so this one's may not be real."]}, "run_times": {"this_property": ["Our DFT code, r²SCAN single point with Bader charges (5 atoms, 1,024 k-points, spin-polarised): 66 s on 4 vCPUs (AMD EPYC)."]}}